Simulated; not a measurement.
{"formula": "Zn2Fe3RhO8", "space_group": "R-3m", "property": "quasiparticle band gap", "method": {"name": "G₀W₀ from r²SCAN, without phonons or spin–orbit coupling, but for the values that name the coupling", "program": "VASP 6.6.1", "known_error": "In our tests on 16 magnetic insulators of 3d metals, G₀W₀ from r²SCAN missed the measured gap, mostly an optical one, by 0.35 eV on average and by 1.1 at worst, and was usually too narrow."}, "notes": ["The d orbitals of Fe are filled as in the ground state, but neither r²SCAN nor G₀W₀ has a U.", "Whether the gap is direct is judged in the zone of the magnetic cell, which is twice as large as the crystal's primitive cell and folds its bands.", "VASP gives the quasiparticle levels, in the ground state's magnetic order, and our own scripts extrapolate them in k-points and basis and interpolate them between k-points.", "The remaining notes are on the crystal's structure and ground state.", "r²SCAN+U can choose the wrong magnetic order, or give one to a crystal that really has none."], "caution": "Some of these results are doubtful; see the notes after them.", "structure": {"cell": {"a": 5.986, "c": 14.63}, "sites": [["Zn", "6c", 0, 0, 0.373], ["Fe", "9d", 0.5, 0, 0.5], ["Rh", "3a", 0, 0, 0], ["O", "6c", 0, 0, 0.2395], ["O", "18h", 0.155, 0.845, 0.0874]], "relaxed_in": "r²SCAN+U (U = 2.5 eV on Fe)", "starting_structure": "a guess, made by putting other elements into another crystal's structure, and relaxing or resizing it with learned potentials"}, "values": {"band_gap_eV": 2.09, "gap_type": "direct, or nearly so", "least_direct_gap_eV": 2.09, "numerical_error_eV": 0.18, "band_gap_with_spin_orbit_eV": 2.03, "band_gap_in_r²SCAN_eV": 0.73, "quasiparticle_weight_at_valence_top": 0.67, "quasiparticle_weight_at_conduction_bottom": 0.65}, "ground_state": {"method": "r²SCAN+U", "program": "our DFT code", "energy_above_hull_meV_per_atom": 0, "band_gap_eV": 1.4, "magnetic_order": "antiferromagnetic"}, "notes_on_the_results": {"notes": ["Other k-points, in another valley or along a flat band, lie so near an edge in energy that whether the gap is direct is too close to tell.", "By their charge within the atoms' spheres, at the nearest k-points that were calculated, the states at the top are 44% O p, 26% Rh d and 18% Fe d, and those at the bottom 77% Fe d. In these runs r²SCAN's own gap is 0.73 eV, and these two states lie 0.77 eV apart in it. The electrons' permittivity ε∞, in the RPA on r²SCAN's orbitals, is 6.7 on the finest mesh. The quasiparticles' weights Z are 0.67 at the top and 0.65 at the bottom.", "Convergence: meshes of 4 and 8 k-points, with the screening and the empty bands cut off at 100 eV, put the two edge states 2.22 eV apart. Extrapolating the mesh changes that by −0.02 eV, and extrapolating the basis by −0.11 eV. These steps are numerical, and only their sum is G₀W₀'s gap. The basis's effect was found on a coarse mesh, in the chemical cell with parallel spins, with cutoffs of up to 370 eV, and carried to these states by a fit on their orbitals. The gap's numerical error is about ±0.18 eV, mostly from the basis.", "With spin–orbit coupling and the spins along c, the gap is 2.03 eV. The shifts are those of like states in self-consistent r²SCAN+U, at the edges' k-points and others near them in energy. That run has a U of 4 eV, starts from the collinear filling of the d orbitals, and tries no other."]}, "run_times": {"this_property": ["VASP, G₀W₀@r²SCAN quasiparticle energies with ground states in r²SCAN+U and r²SCAN, 2 runs (4 k-points, 100 eV screening cutoff, spin-polarised): 3.9 min (14 atoms, 416 bands) and 24 min (28 atoms, 832 bands) on 16 vCPUs (AMD EPYC).", "VASP, G₀W₀@r²SCAN quasiparticle energies with ground states in r²SCAN+U and r²SCAN, 3 runs (spin-polarised): from 19 min (14 atoms, 4 k-points, 1,504 bands, 260 eV screening cutoff) to 91 min (14 atoms, 4 k-points, 2,528 bands, 370 eV screening cutoff) on 32 vCPUs (AMD EPYC), summing to 2.3 h.", "VASP, r²SCAN+U band energies with and without spin–orbit coupling, including ground states in r²SCAN+U and r²SCAN (28 atoms, 4 k-points, spin-polarised): 56 min on 16 vCPUs (AMD EPYC).", "Together these used 96 vCPU-hours."]}}